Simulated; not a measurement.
{"formula": "Mn3Al", "space_group": "Fm-3m", "property": "Bader charges", "method": {"name": "r²SCAN, with Bader's analysis of the density", "program": "our DFT code", "known_error": "In our tests on over 100 crystals, our DFT code's and VASP's mean charges of an element differed by 0.01 e in the median, and by about 0.3 e at most, in perchlorates, where our DFT code's match a calculation with all the electrons."}, "notes": ["Sites are numbered by element in the order of the structure's list, and are given only where an element's atoms differ by 0.05 e or more.", "A Bader charge is not an oxidation state: in a salt it's usually smaller, and in an alloy it also counts how the atoms share the space.", "Our own script averages the atoms' charges, and gives any maximum of the density on a bond between two like atoms of a non-metal or metalloid to those atoms.", "Electrons between the atoms, as in an electride, count as an atom's unless the density has a maximum there.", "The remaining notes are on the crystal's structure and ground state.", "r²SCAN can give a metal moments that are too large, or that the real one lacks, and can choose the wrong order.", "r²SCAN's large moments on Mn made several metals' volumes over 5% too large in our tests."], "caution": "The crystal's structure or ground state is in some doubt; see the notes after the results.", "structure": {"cell": {"a": 6.173}, "sites": [["Mn", "4a", 0, 0, 0], ["Mn", "8c", 0.25, 0.25, 0.25], ["Al", "4b", 0.5, 0.5, 0.5]], "relaxed_in": "r²SCAN", "starting_structure": "a calculated one from the Materials Project"}, "values": {"mean_charges_e": {"Mn": -0.06, "Al": 0.19}, "charges_of_unlike_sites_e": {"Mn1": 0.04, "Mn2": -0.12}, "mean_basin_volumes_Å3": {"Mn": 14.9, "Al": 14.1}}, "ground_state": {"method": "r²SCAN", "program": "our DFT code", "energy_above_hull_meV_per_atom": 26, "magnetic_order": "ferrimagnetic", "kind_of_order_is_decided_in_this_method": false}, "notes_on_the_results": {"notes": ["The remaining notes are on the crystal's structure and ground state.", "The crystal lies 26 meV per atom above another structure of this formula, one from our own calculations in space group I4/mmm.", "The magnetic order is undecided, since the lowest states are too close to rank with confidence."]}, "run_times": {"this_property": ["Our DFT code, r²SCAN single point with Bader charges (4 atoms, 16×16×16 k-mesh, spin-polarised): 29 s on 4 vCPUs (AMD EPYC)."]}}